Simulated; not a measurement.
{"formula": "Ba2Al2Ge3", "space_group": "C2/m", "property": "plasma frequency and Fermi velocity", "method": {"name": "r²SCAN", "program": "The DFT code and BoltzTraP2 26.3.1", "known_error": "In our tests on 28 metals, its plasma frequencies missed the measured ones by 13% in the median and were mostly too high, most of all in the magnets Fe and FeSn, at 1.7 and 2.6 times the measured."}, "notes": ["BoltzTraP2 interpolated the bands from 448 irreducible k-points. The sums over the Fermi surface are at 300 K, without spin–orbit coupling. The plasma frequency is Drude's, unscreened. All electrons are taken to have one mean free path λ, which isn't calculated. Correlations that make electrons heavier are left out."], "values": {"plasma_frequency_eV": 1.84, "rms_fermi_velocity_1e5_m_per_s": 3.01, "resistivity_times_mean_free_path_1e-16_ohm_m2": 46.9, "lowest_plasma_frequency_eV": 1.05, "highest_plasma_frequency_eV": 2.29, "resistivity_times_mean_free_path_along_best_axis_1e-16_ohm_m2": 31.7, "resistivity_times_mean_free_path_along_worst_axis_1e-16_ohm_m2": 112}, "structure": {"cell": {"a": 17.565, "b": 4.32, "c": 12.506, "beta": 125.3}, "sites": [["Ba", "4i", 0.1198, 0, 0.4572], ["Ba", "4i", 0.2341, 0, 0.8387], ["Al", "4i", 0.0777, 0, 0.1339], ["Al", "4i", 0.4677, 0, 0.1954], ["Ge", "4i", 0.0996, 0, 0.9451], ["Ge", "4i", 0.3602, 0, 0.7267], ["Ge", "4i", 0.4372, 0, 0.3838]], "relaxed_in": "r²SCAN", "starting_structure": "a calculated one from the Alexandria database"}, "ground_state": {"method": "r²SCAN", "program": "dft", "energy_above_hull_meV_per_atom": 43, "magnetic_order": "none"}, "notes_on_the_results": {"notes": ["The plasma frequency is 2.29 eV along b, 1.97 at 7° from c and 1.05 at 7° from the normal to the bc plane, with a root mean square of 1.84. On their own k-mesh, these sums have 0.40 states per eV and atom at the Fermi level.", "The resistivity times λ is 31.7 × 10⁻¹⁶ Ω m² along b, 42.5 at 7° from c and 112 at 7° from the normal to the bc plane, with a harmonic mean of 46.9."]}, "run_times": {"this_property": ["r²SCAN single point with band energies, 5 runs (14 atoms, 135 k-points): from 15 s (bands at 148 k-points) to 29 s (bands at 62 k-points) on 16 vCPUs, summing to 1.8 min.", "BoltzTraP2, band interpolation and Boltzmann transport, 3 runs (14 atoms, 5 bands): from 3 s (62 irreducible k-points) to 4 s (448 irreducible k-points) on 4 vCPUs (AMD EPYC), summing to 10 s.", "Together these used 29 vCPU-minutes."]}}